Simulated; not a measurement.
{"formula": "Ga2AlAsTe3", "space_group": "Cm", "property": "quasiparticle band gap", "method": {"name": "G₀W₀ from r²SCAN, without phonons or spin–orbit coupling, but for the values that name the coupling", "program": "dft", "known_error": "In our tests on 16 semiconductors with heavy atoms, none an oxide, G₀W₀ from r²SCAN missed the measured band gap by 0.2 eV on average without spin–orbit coupling, and by 0.13 with it."}, "notes": ["For the gap with spin–orbit coupling, each band edge is moved as the coupling moves it in r²SCAN.", "The DFT code gives the quasiparticle levels, and our own scripts extrapolate them in plane waves and k-points and interpolate them onto a denser mesh of k-points.", "Coordinates of k are in the reciprocal axes of the conventional cell."], "caution": "Some of these results are doubtful; see the notes after them.", "structure": {"cell": {"a": 13.682, "b": 4.105, "c": 7.17, "beta": 99.07}, "sites": [["Ga", "2a", 0, 0, 0], ["Ga", "2a", 0.2523, 0, 0.7583], ["Al", "2a", 0.4989, 0, 0.5317], ["As", "2a", 0.0681, 0, 0.7024], ["Te", "2a", 0.311, 0, 0.4396], ["Te", "2a", 0.5772, 0, 0.2088], ["Te", "2a", 0.8075, 0, 0.9878]], "relaxed_in": "r²SCAN+rVV10", "starting_structure": "a calculated one, made by putting other elements into a structure from the Materials Project or the Crystallography Open Database and relaxing it with the learned potential PET-OMat"}, "values": {"band_gap_eV": 1.14, "gap_type": "direct, or nearly so", "valence_top_at": "Γ", "conduction_bottom_at": "Γ", "least_direct_gap_eV": 1.14, "numerical_error_eV": 0.06, "quasiparticle_weight_at_valence_top": 0.76, "quasiparticle_weight_at_conduction_bottom": 0.78, "gap_between_the_same_states_in_r²SCAN_eV": 0.49, "gap_between_the_same_states_with_bare_exchange_eV": 5.9, "band_gap_with_spin_orbit_eV": 1.07, "least_direct_gap_with_spin_orbit_eV": 1.07}, "ground_state": {"method": "r²SCAN+rVV10", "program": "dft", "energy_above_hull_meV_per_atom": 23, "band_gap_eV": 0.47, "band_gap_with_spin_orbit_eV": 0.4, "magnetic_order": "none"}, "notes_on_the_results": {"notes": ["G₀W₀ starts from r²SCAN without rVV10, whose gap on this structure is 0.49 eV.", "Other k-points, in another valley or along a flat band, lie so near an edge in energy that whether the gap is direct is too close to tell. Taken at face value, the valence band is 0.02 eV lower at a point near k = (0.68, 0, −0.1) than at Γ.", "On 72 k-points, with the screening and the empty bands cut off at 100 eV, G₀W₀'s gap is an unconverged 1.11 eV. Extrapolating the mesh, from 30 and 72 points, changes that by +0.03 eV. Extrapolating the basis, by runs with harder PAW files and cutoffs of up to 260 eV on a coarser mesh, and by a remainder that is fitted to higher cutoffs in small cells, changes it by 0.00 eV. The numerical error is about ±0.06 eV, mostly from the basis."]}, "run_times": {"this_property": ["G₀W₀@r²SCAN quasiparticle energies with their ground state, 4 runs (7 atoms): from 7 s (4 k-points, 497 bands, 100 eV screening cutoff) to 53 s (30 k-points, 497 bands, 100 eV screening cutoff) on 4 vCPUs (AMD EPYC), summing to 2.0 min.", "G₀W₀@r²SCAN quasiparticle energies with their ground state, 2 runs (7 atoms): 29 s (4 k-points, 1,951 bands, 260 eV screening cutoff) and 59 s (72 k-points, 497 bands, 100 eV screening cutoff) on 16 vCPUs (AMD EPYC).", "r²SCAN+rVV10 single point with band energies, 2 runs (7 atoms, 128 k-points): 9 s (bands at 1 k-point) and 23 s (bands at 24 k-points) on 4 vCPUs.", "r²SCAN single point, 2 runs (7 atoms): 10 s (60 k-points) and 20 s (192 k-points) on 4 vCPUs (Intel Xeon 6975P-C).", "r²SCAN single point with band energies, 3 runs (7 atoms, 128 k-points): from 13 s (bands at 1 k-point) to 35 s (bands at 180 k-points) on 4 vCPUs, summing to 65 s.", "r²SCAN+SOC single point with band energies (7 atoms, 80 k-points, with a search for the band edges over many further k-points): 50 s on 4 vCPUs (Intel Xeon 6975P-C).", "Together these used 43 vCPU-minutes."]}}